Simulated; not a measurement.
{"formula": "Sr8MgIn2", "space_group": "Immm", "property": "orbital make-up of the electronic states", "method": {"name": "r²SCAN, with Löwdin's projections of the states", "program": "our DFT code", "known_error": "In our tests on 61 crystals, our DFT code and VASP agreed within 0.05 eV on a centre and 1 point on a share nine times in ten, but another choice of orbitals often changes a share by 10 to 60% of itself, and typically moves a centre by 0.1 eV, or by 0.3 for an early metal's d and 0.7 for a metal's p."}, "notes": ["Our DFT code projects the states on free atoms' orbitals, made orthogonal by Löwdin's method, and our own script averages over energy, so counts and shares are approximate.", "A shell's centre is the mean energy of the middle 80% of its filled states, over all its element's atoms, and its marks are the means around their 10% and 90% points. Its count includes its share of the bonds, so a formally empty shell has one too.", "Energies are from the Fermi level, and states are counted down to −17 eV. A shell may have gaps between its marks, so its centre is a mean and needn't be a level. Weight in a distant band can pull a mark far out, and the centre too.", "Densities of states are of both spins, and are converged to about 5%, except beside narrow peaks and in dips. Those at the Fermi level are averaged over about 0.1 eV, so beside a steep edge they take in its tail.", "The rest of the states lies in shells that aren't named, such as most elements' outer s, or in no orbital, as between the atoms. Most metals' empty p shells aren't projected on, so their neighbours' counts and shares take in part of that weight.", "The empty d shell of Sr is projected on for the shares, and not for the counts.", "The d shell of Sr is wide enough to take in part of the neighbours' states, so its weight at the Fermi level can be too high.", "These states are calculated without spin–orbit coupling, which would split In 5p."], "caution": "The crystal's structure or ground state is in some doubt; see the notes after the results.", "structure": {"cell": {"a": 5.764, "b": 9.74, "c": 16.409}, "sites": [["Sr", "4g", 0, 0.3226, 0], ["Sr", "4i", 0, 0, 0.1395], ["Sr", "8l", 0, 0.2103, 0.3395], ["Mg", "2b", 0, 0.5, 0.5], ["In", "4j", 0.5, 0, 0.3029]], "relaxed_in": "r²SCAN", "starting_structure": "a calculated one from the Alexandria database"}, "values": {"filled_shells": {"In 5s": {"electrons_per_atom": 1.7, "centre_eV": -5.07, "lower_mark_eV": -5.5, "upper_mark_eV": -3.1}, "In 5p": {"electrons_per_atom": 3.8, "centre_eV": -0.99, "lower_mark_eV": -2.1, "upper_mark_eV": -0.4}}, "states_at_the_fermi_level_per_eV_per_atom": 0.49, "mean_states_per_eV_per_atom_in_ranges_from_the_fermi_level": {"−1.5 to 0 eV": 0.75, "−0.3 to 0 eV": 0.6, "0 to 0.3 eV": 0.56, "0 to 1.5 eV": 1.0}, "shares_at_the_fermi_level_percent": {"Sr 4d": 68, "In 5p": 11, "the rest": 20}, "states_at_the_fermi_level_per_eV_per_atom_of_its_element": {"Sr 4d": 0.46, "In 5s": 0.012, "In 5p": 0.31}}, "ground_state": {"method": "r²SCAN", "program": "our DFT code", "energy_above_hull_meV_per_atom": 72, "magnetic_order": "ferromagnetic"}, "notes_on_the_results": {"notes": ["Within 1.5 eV of the Fermi level the density of states, per eV and atom and averaged over about 0.1 eV, is highest (1.51) at the upper end of that range. Within 1.5 eV of the Fermi level it is lowest (0.40) at the lower end of that range.", "The remaining notes are on the crystal's structure and ground state.", "DFT often gives a metal weak moments that the real one lacks, so this one's may not be real."]}, "run_times": {"this_property": ["Our DFT code, r²SCAN single point with density of states, 4 runs (11 atoms, 7×7×7 k-mesh, 12×12×12 k-mesh for the density of states, spin-polarised): 2.6 to 4.3 min each on 16 vCPUs (AMD EPYC), summing to 15 min.", "Of these, the runs added for the analysis of the shells (methods run: r²SCAN) used 1.9 vCPU-hours.", "Of these, the runs added for the analysis of the Fermi level (methods run: r²SCAN) used 2.0 vCPU-hours.", "A calculation may also rest on runs that weren't added for it."]}}